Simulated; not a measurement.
{"formula": "K3NaCu2F9", "space_group": "P-3m1", "property": "magnetic ground state among collinear orders", "method": {"name": "r²SCAN", "program": "dft", "known_error": "On insulators without a U in our tests, it told rightly whether a magnet has a net moment or is an antiferromagnet in 124 of 135, missed measured ordered moments by 0.4 μB on average, and gave an order to 9 of 22 that really have none. Its competing phases and elements may have used any of our builds. Put on one zero, their energies agreed within 0.13 meV per atom in nine of ten, but about one magnetic run in fifty ended in another state."}, "notes": ["The moments are spins alone, and a site's is that within a sphere whose radius is about 0.4 of its atom's shortest bond.", "A label such as F1 counts that element's sites, in the structure's order."], "caution": "Some of these results are doubtful; see the notes after them.", "values": {"magnetic_order": "antiferromagnetic", "kind_of_order_is_decided_in_this_method": true, "net_moment_μB_per_formula_unit": 0.0, "site_moments_μB": {"Cu": [0.98, -0.98], "F1": [0.12, -0.12, 0.0], "F2": [0.11, -0.11, 0.05, -0.05]}, "list_of_orders": [{"order": "spins opposed in 2/3 of the Cu–Cu pairs at 4.00 Å and 1/3 at 5.84 Å", "energy_meV_per_magnetic_atom": -48}, {"order": "the ground state's order (spins opposed in 2/3 of the Cu–Cu pairs at 4.00 Å and 2/3 at 5.84 Å)", "energy_meV_per_magnetic_atom": -48}, {"order": "spins opposed in 1/3 of the Cu–Cu pairs at 4.00 Å and 2/3 at 5.84 Å", "energy_meV_per_magnetic_atom": -35}, {"order": "spins opposed in 1/3 of the Cu–Cu pairs at 4.00 Å and 1/3 at 5.84 Å", "energy_meV_per_magnetic_atom": -33}, {"order": "parallel spins", "energy_meV_per_magnetic_atom": 0}, {"order": "spins opposed in all of the Cu–Cu pairs at 4.00 Å and none at 5.84 Å", "energy_meV_per_magnetic_atom": 49}]}, "structure": {"cell": {"a": 5.72, "c": 7.068}, "sites": [["K", "1a", 0, 0, 0], ["K", "2d", "1/3", "2/3", 0.3464], ["Na", "1b", 0, 0, 0.5], ["Cu", "2d", "1/3", "2/3", 0.8418], ["F", "3e", 0.5, 0, 0], ["F", "6i", 0.1757, 0.8243, 0.688]], "relaxed_in": "r²SCAN", "starting_structure": "a calculated one from the Alexandria database"}, "ground_state": {"method": "r²SCAN", "program": "dft", "energy_above_hull_meV_per_atom": 21}, "notes_on_the_results": {"notes": ["By their coarse meshes of k-points, the list's energies can be several meV off.", "Spins are opposed in 2/3 of the Cu–Cu pairs at 3.99 Å and in 2/3 at 5.72 Å. The spins form alternating (102) layers, 2.9 Å apart. The pairs that F bridges at over 140° are Cu–F–Cu at 3.99 Å (180°), 2/3 opposed.", "This is the lowest state found from 13 collinear starts. The list's distances and energies, per Cu, are from rougher runs with fewer k-points, on the structure to which parallel spins first relaxed. With the two compared states relaxed and with the full k-points, this state lies 57 meV per Cu below parallel spins. The order that is lowest in the list has no final run to set against this one, so the pattern of the opposed spins is in doubt. The list leaves out further states, from +0.6 up. In the list, the states at −35, −33, 0 and +49 are metals.", "The starting structure's symmetry leaves electrons in a partly filled degenerate level, which this order's lower symmetry splits. Parallel spins weren't found with it split alike, so the difference between the two isn't a coupling of spins alone.", "In its magnetic order, a distortion strains the crystal by up to 1.9% and shifts atoms by up to 0.04 Å, which is averaged out in the structure that is given. Before that averaging, Cu has 6 F (2 at 1.87, 3 at 1.97 and 1 at 2.04 Å).", "Without a U, the gap in r²SCAN of a compound with moments on an open d shell can be several times too narrow."]}}